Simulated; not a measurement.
{"formula": "InGa7As8", "space_group": "F-43m", "property": "point defect", "of": {"defect": "O on As's site", "site": ["As", "16e", 0.1298, 0.1298, 0.1298]}, "method": {"name": "r²SCAN supercell at one k-point, searched from several starting structures in PBEsol, corrected for its size, and set against HSE06's band edges", "program": "VASP 6.6.1, with our DFT code for the band edges and the permittivity, and pydefect 0.10.1 for the correction", "known_error": "Twenty donors' levels were 0.15 eV from measured ones on average, but the seven deeper than 0.1 eV were 0.4 off and the worst 1.4; formation energies were 0.5 eV off for Schottky and Frenkel pairs, nearly all in halides, and a like calculation of neutral oxygen vacancies was 0.8 eV off."}, "notes": ["O₂ is taken as no richer than at 1000 K and 1 bar, and all else is at 0 K.", "Only the nearest neighbours are listed, so longer bonds may be left out."], "values": {"host_band_gap_eV": 1.05, "stable_charges": [1, -1], "transition_levels": [{"charges": "+1/-1", "above_valence_band_eV": 0.75, "below_conduction_band_eV": 0.3}], "formation_energy_with_fermi_level_at_valence_band_top_eV": {"+1": 1.12, "0": 2.02, "-1": 2.63}, "formation_energy_with_fermi_level_in_mid_gap_eV": 1.65, "growth_for_these_energies": {"favours_the_defect": "most", "chemical_potentials_from_elements_at_0_K_eV": {"O": -3.36, "As": -0.73}, "in_equilibrium_with": ["the phases into which the crystal would decompose, in its place", "solid InAs from the Materials Project", "solid GaO from our own calculations"]}, "capture_of_a_carrier": {"charge_before": -1, "captures": "hole", "zero_phonon_line_eV": 0.61, "relaxation_energy_eV": 0.35, "mean_phonon_energy_meV": 14, "huang_rhys_factor": 24.1, "classical_barrier_to_nonradiative_capture_eV": 0.05, "emission_peak_if_radiative_eV": null, "emission_width_at_300_K_eV": null}}, "structure": {"cell": {"a": 11.448}, "sites": [["In", "4a", 0, 0, 0], ["Ga", "4b", 0.5, 0.5, 0.5], ["Ga", "24g", 0.0001, 0.25, 0.25], ["As", "16e", 0.1298, 0.1298, 0.1298], ["As", "16e", 0.625, 0.625, 0.625]], "relaxed_in": "r²SCAN", "starting_structure": "an ordered model of a disordered alloy, made by putting other elements into a structure from the Materials Project or the Crystallography Open Database and relaxing it with the learned potential PET-OMat"}, "ground_state": {"method": "r²SCAN", "program": "our DFT code", "energy_above_hull_meV_per_atom": 14, "magnetic_order": "none"}, "notes_on_the_results": {"notes": ["Charges from +1 to −1 were calculated, in a supercell of 64 atoms whose images lie 11.4 Å apart. There, at one mean-value k-point, away from Γ, VASP relaxed eleven defect structures with PBEsol, and then, with r²SCAN, the best at each charge that the defect held. A relaxation stops, often at its first step in the second functional, once it is predicted to gain under 4 meV more in the first or 8 meV in the second, and that gain is counted. One that runs out of steps may have up to 50 meV left. The size correction (after Kumagai and Oba) uses a static permittivity of 14.1. Of two sites it is on the one that is lowest at a charge of +1, by 0.79 eV in PBEsol. Its other charges were started only there, and on another site its levels may differ.", "Aligned by the mean electrostatic potential, HSE06's valence-band top lies 0.16 eV below r²SCAN's, and its conduction-band bottom 0.23 eV above r²SCAN's, whose gap is 0.66 eV with the supercell's settings. Unless it is said below, a deep level stays put while those edges move, so its depth changes by that edge's shift.", "The level (+1/−1) takes more than one electron at once (negative U), and there the charge 0 lies 0.14 eV higher.", "At a charge of +1, it has 2 Ga at 1.99 Å and 1 In at 2.23 Å, where As had 3 Ga at 2.45 Å and 1 In at 2.57 Å, and lies 0.5 Å off the site. At a charge of −1, it has 2 Ga at 1.92 Å and 1 In at 2.26 Å, where As had 3 Ga at 2.45 Å and 1 In at 2.57 Å, and lies 0.9 Å off the site, and one In atom has moved 0.9 Å towards the defect's site.", "These energies put the crystal 14 meV per atom above its competing phases of other formulas, which is within the functional's error, so it is taken as level with them, which narrows the chemical potentials' range or fixes them.", "At a charge of −1 the defect can capture a hole from the valence-band top, which frees 0.61 eV. The atoms then move, by 7.6 amu^½ Å in mass-weighted distance, and give 0.35 eV to phonons, so the emission peaks at 0.27 eV. By the forces that set off that motion, the phonons' mean energy is 14 meV, and so the Huang–Rhys factor is 24. That makes the band 0.17 eV wide at half its height in the cold, and 0.32 eV at 300 K. The two states' parabolas cross 0.05 eV up, which is the classical barrier to capture without light. Any error in HSE06's gap passes into these energies. This capture is at the level (0/−1), 0.61 eV above the valence-band top and 0.44 eV below the conduction-band bottom. That isn't among the levels above, since the state at a charge of 0 misses being stable by 0.14 eV where it comes nearest. In that state, with one unpaired electron, it has 2 Ga at 1.99 Å and 1 In at 2.26 Å, where As had 3 Ga at 2.45 Å and 1 In at 2.57 Å, and lies 0.5 Å off the site. Stiff modes rule the phonons' mean energy, so the Huang–Rhys factor is a lower bound. By these energies so much of what the capture frees goes to phonons that it would hardly give light, so its peak and width are only for information. In our tests in GaN, this method's emission peaks were 0.15 to 0.9 eV too low.", "The remaining notes are on the crystal's structure and ground state.", "At its size, the gap in r²SCAN is typically 20 to 40% too narrow, by our tests, and can be under half the real one."]}, "run_times": {"this_property": ["Our DFT code, r²SCAN single point (16 atoms, 3×3×3 k-mesh): 6 s on 4 vCPUs (AMD EPYC).", "Our DFT code, HSE06 single point (16 atoms, 4×4×4 k-mesh): 68 s on 16 vCPUs (AMD EPYC).", "Our DFT code, r²SCAN single point with band energies (16 atoms, 4×4×4 k-mesh, bands at 4 k-points): 10 s on 4 vCPUs (AMD EPYC).", "Our DFT code, r²SCAN DFPT Γ-point phonons, permittivity and Born charges with their ground state (16 atoms, 5×5×5 k-mesh, 5×5×5 k-mesh for the density and further k-points of its own for the field's response): 1.9 min on 16 vCPUs (AMD EPYC).", "pydefect, finite-size charge corrections, 11 runs: 2 to 4 s each on 4 vCPUs, summing to 32 s.", "Its runs, timed or not, include those on the perfect crystal, and any on an element, but not those behind its hull of competing phases."]}}